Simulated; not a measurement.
{"formula": "C14H14ClNO4", "space_group": "P-1", "property": "spin–orbit splittings at the band edges", "method": {"name": "r²SCAN with spin–orbit coupling", "program": "dft", "known_error": "In our tests on 11 semiconductors with no atom heavier than tellurium, r²SCAN's split-off energies were typically 5% under the measured ones (in Carrier and Wei, arXiv:cond-mat/0403409), while its gaps are usually too narrow, and its spin splittings have had only one test against measurement (Sakano et al., arXiv:1205.3005)."}, "notes": ["The bands, and so the gap, were made self-consistent with spin–orbit coupling, with no atom moved.", "The crystal has an inversion, which with time reversal keeps every level twofold, so no band's spins are split.", "Coordinates of k are in the reciprocal axes of the conventional cell."], "caution": "The crystal's structure or ground state is in some doubt; see the notes after the results.", "structure": {"cell": {"a": 7.342, "b": 9.619, "c": 9.588, "alpha": 76.16, "beta": 73.03, "gamma": 86.48}, "sites": [["C", "2i", 0.0183, 0.3962, 0.2825], ["C", "2i", 0.0741, 0.6317, 0.1194], ["C", "2i", 0.1168, 0.4834, 0.1453], ["C", "2i", 0.1164, 0.5485, 0.6108], ["C", "2i", 0.1453, 0.3986, 0.6497], ["C", "2i", 0.1656, 0.7235, 0.9791], ["C", "2i", 0.1814, 0.9526, 0.8155], ["C", "2i", 0.2168, 0.6452, 0.4667], ["C", "2i", 0.2506, 0.4273, 0.0325], ["C", "2i", 0.2753, 0.0298, 0.3817], ["C", "2i", 0.2776, 0.8886, 0.3395], ["C", "2i", 0.2955, 0.6653, 0.8723], ["C", "2i", 0.3395, 0.5183, 0.898], ["C", "2i", 0.3933, 0.2196, 0.9559], ["H", "2i", 0.0478, 0.283, 0.3055], ["H", "2i", 0.1193, 0.0572, 0.8224], ["H", "2i", 0.1363, 0.9096, 0.7347], ["H", "2i", 0.1316, 0.059, 0.4385], ["H", "2i", 0.1924, 0.8889, 0.2628], ["H", "2i", 0.337, 0.9618, 0.7795], ["H", "2i", 0.3297, 0.115, 0.2817], ["H", "2i", 0.3338, 0.2382, 0.8612], ["H", "2i", 0.3635, 0.0253, 0.4567], ["H", "2i", 0.366, 0.733, 0.7642], ["H", "2i", 0.3897, 0.1052, 0.0069], ["H", "2i", 0.4219, 0.8558, 0.2891], ["H", "2i", 0.4437, 0.4796, 0.8101], ["H", "2i", 0.461, 0.7392, 0.0818], ["O", "2i", 0.1156, 0.863, 0.9621], ["O", "2i", 0.1967, 0.783, 0.4767], ["O", "2i", 0.2768, 0.2843, 0.07], ["O", "2i", 0.3042, 0.6094, 0.3529], ["N", "2i", 0.0559, 0.3136, 0.7753], ["Cl", "2i", 0.3153, 0.3144, 0.5274]], "relaxed_in": "r²SCAN+rVV10", "starting_structure": "a measured one from the Crystallography Open Database"}, "values": {"r²SCAN_gap_without_the_coupling_eV": 1.99, "r²SCAN_gap_with_the_coupling_eV": 1.99, "valence_top_at": "zone-boundary point k = (0.5, 0, 0.5)", "conduction_bottom_at": "Γ", "valence_spin_splitting_meV": 0, "valence_spin_splitting_coefficient_α_eV_Å": 0, "conduction_spin_splitting_meV": 0, "conduction_spin_splitting_coefficient_α_eV_Å": 0}, "ground_state": {"method": "r²SCAN+rVV10", "program": "dft", "energy_above_hull_meV_per_atom": 268, "magnetic_order": "none"}, "notes_on_the_results": {"notes": ["Without the coupling, neither edge is a threefold level that lies clear of the other bands, so no split-off energy is given.", "The remaining notes are on the crystal's structure and ground state.", "Its volume ends 5% smaller than in the measured structure from which it began. The calculation leaves out thermal and zero-point expansion.", "In our tests on crystals of molecules, so narrow a gap in r²SCAN+rVV10 was typically 25 to 40% narrower than HSE06's, which may itself be too narrow."]}, "run_times": {"this_property": ["r²SCAN single point, 2 runs (68 atoms): 9 s (18 k-points) and 14 s (72 k-points) on 16 vCPUs.", "r²SCAN single point with band energies, 2 runs (68 atoms, 18 k-points): 26 s (bands at 67 k-points) and 51 s (bands at 77 k-points) on 16 vCPUs (Intel Xeon).", "r²SCAN+SOC single point with band energies (68 atoms, 18 k-points, with a search for the band edges over many further k-points): 51 s on 16 vCPUs (Intel Xeon).", "Together these used 40 vCPU-minutes."]}}